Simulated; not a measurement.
{"formula": "BaCu2In5", "space_group": "Immm", "property": "relaxed structure and formation energy", "method": {"name": "r²SCAN", "program": "dft", "known_error": "On alloys and other crystals with few anions or none in our tests, it missed measured formation enthalpies by 0.05 eV per atom and volumes by 1.5% on average. Its competing phases and elements may have used any of our builds. Put on one zero, their energies agreed within 0.13 meV per atom in nine of ten, but about one magnetic run in fifty ended in another state."}, "notes": ["A learned potential took the relaxation's first steps, and DFT finished it. No distortion of lower symmetry was looked for, except any that an order of spins or orbitals brings, so the crystal may be unstable against one.", "The hull is built from a list of measured and predicted phases of these elements, in the same method. Most of those were relaxed by a learned potential and then loosely by DFT, which in a few left the potential's cell as it was.", "In our tests the cohesive energies of 22 transition metals missed by 0.4 eV per atom on average, and a compound carries its elements' errors in proportion.", "The states at the Fermi level are averaged over about 0.1 eV.", "A label such as In1 counts that element's sites, in the structure's order.", "The formation energy is relative to bcc Ba, fcc Cu and tetragonal In.", "Our list of phases has no other structure of this formula, so none was compared."], "values": {"formation_energy_eV_per_atom": -0.298, "energy_above_hull_meV_per_atom": 38, "cohesive_energy_eV_per_atom": 3.03, "band_gap_eV": 0.0, "states_at_fermi_level_per_eV_per_atom": 0.32, "unenhanced_sommerfeld_coefficient_mJ_per_K2_per_mol_of_atoms": 0.76, "density_g_per_cm3": 7.34, "volume_Å3_per_atom": 23.73, "magnetic_order": "none", "dimensions_of_bonding": 3, "is_polar": false, "nearest_neighbours_Å": {"Cu–In": 2.6, "Ba–Cu": 3.62}, "neighbours": {"Ba": "4 Cu at 3.62 Å and 14 In (8 at 3.68, 2 at 3.90 and 4 at 4.05 Å)", "Cu": "7 In (1 at 2.60, 2 at 2.65 and 4 at 2.85 Å) and 2 Ba at 3.62 Å", "In1": "2 Cu at 2.60 Å (180° apart), 8 In at 3.19 Å and 2 Ba at 3.90 Å", "In2": "3 Cu (1 at 2.65 and 2 at 2.85 Å), 6 In at 3.03 to 3.38 Å and 3 Ba (2 at 3.68 and 1 at 4.05 Å)"}, "lowest_mixture_of_other_formulas": [{"formula": "BaIn4", "space_group": "I4/mmm", "share_of_atoms": 0.625, "formation_energy_eV_per_atom": -0.513, "structure_is_from": "the Materials Project"}, {"formula": "Cu7In3", "space_group": "P-1", "share_of_atoms": 0.263, "formation_energy_eV_per_atom": -0.038, "structure_is_from": "the Materials Project"}, {"formula": "Cu10In7", "space_group": "C2/m", "share_of_atoms": 0.112, "formation_energy_eV_per_atom": -0.051, "structure_is_from": "the Materials Project"}], "energy_above_that_mixture_meV_per_atom": 38}, "structure": {"cell": {"a": 4.473, "b": 7.797, "c": 10.886}, "sites": [["Ba", "2a", 0, 0, 0], ["Cu", "4j", 0.5, 0, 0.2615], ["In", "2d", 0.5, 0, 0.5], ["In", "8l", 0, 0.1941, 0.3448]], "relaxed_in": "r²SCAN", "before_relaxation": {"source": "a calculated one from the Alexandria database", "space_group": "C2/m", "cell": {"a": 11.823, "b": 7.914, "c": 4.531, "beta": 111.46}, "sites": [["Ba", "2a", 0, 0, 0], ["Cu", "4i", 0.2607, 0, 0.7558], ["In", "2b", 0, 0.5, 0], ["In", "8j", 0.1539, 0.3045, 0.6569]]}}, "notes_on_the_results": {"notes": ["The crystal's relaxation began in space group C2/m with 8 atoms in the primitive cell, and ended within 0.03 Å of the higher symmetry of space group Immm.", "The relaxed crystal is itself among the listed phases, one from Alexandria.", "No moments survive from a start with parallel spins."]}, "run_times": {"relaxation_and_ground_state": ["The learned potential PET-MAD, first guess at the structure, which DFT may not use (8 atoms): 10 s on 4 vCPUs (AMD EPYC).", "r²SCAN single point, 3 runs (8 atoms): from 11 s (168 k-points, light settings) to 18 s (168 k-points, spin-polarised, light settings) on 4 vCPUs (AMD EPYC), summing to 43 s.", "r²SCAN relaxation, 2 runs (8 atoms): 13 s (224 k-points, 7 steps) and 23 s (539 k-points, 5 steps) on 16 vCPUs (AMD EPYC).", "r²SCAN single point with band energies (8 atoms, 288 k-points, bands at 304 k-points): 15 s on 16 vCPUs (AMD EPYC).", "Together these used 17 vCPU-minutes."]}}